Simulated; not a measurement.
{"formula": "MgTiO3", "space_group": "R-3", "property": "the optical frequencies, with the atoms that move in each", "method": {"name": "lattice dynamics at Γ, starting from the crystal as relaxed in LDA", "program": "our DFT code", "run_in": "LDA", "as_run": ["Our DFT code calculated the vibrations at Γ by perturbation theory in LDA, for the relaxed crystal."], "in_general": "The harmonic frequencies at the zone centre of the primitive cell are calculated in the ground state's own method and magnetic order, for a metal or an insulator. They leave out the longitudinal shift, anharmonicity and the rest of the zone, so they can't show that a crystal is stable. Against 15 or more crystals' measurements, r²SCAN's and HSE06's highest frequency was typically 2 or 3% off, more if soft. Our DFT code gives the force constants, or VASP the forces on displaced atoms, from which our own scripts take them. The scripts impose the crystal's symmetry and the acoustic sum rule, and find the modes."}, "notes": ["Our DFT code calculated the vibrations at Γ by perturbation theory in LDA, for the relaxed crystal."], "values": {"lowest_optical_vibration_at_Γ_in_cm⁻¹": 231, "highest_vibration_at_Γ_without_the_longitudinal_shift_in_cm⁻¹": 718}, "structure": {"cell": {"a": 5, "c": 13.686}, "sites": [["Mg", "6c", 0, 0, 0.1451], ["Ti", "6c", 0, 0, 0.3556], ["O", "18f", 0.0187, 0.3723, 0.9198]], "relaxed_in": "LDA", "starting_structure": "a measured one from the Crystallography Open Database"}, "notes_on_the_results": {"notes": ["Optical vibrations at Γ in cm⁻¹, each with the element that has the largest share of its kinetic energy: 231 (77% Ti), 273 (×2, 42% O), 284 (×2, 89% O), 307 (71% Mg), 311 (61% O), 325 (×2, 51% Ti), 330 (×2, 51% Mg), 360 (×2, 51% Mg), 390 (93% O), 412 (43% O), 446 (×2, 91% O), 489 (×2, 66% O), 499 (97% O), 515 (63% O), 560 (×2, 85% O), 656 (×2, 83% O), 714 (93% O), 718 (99% O). In a polar crystal these are the transverse frequencies.", "Each element's frequency in cm⁻¹, if one of its atoms moved in every primitive cell, all in step, with the other atoms held, as a root mean square over sites and directions: Mg 328, Ti 358 and O 474. The root mean square of all the frequencies at Γ, with the three acoustic ones as zero, is 427 cm⁻¹."]}, "run_times": {"this_calculation": ["Our DFT code, LDA DFPT Γ-point phonons with their ground state (10 atoms, 98 k-points): 76 s on 16 vCPUs (Intel Xeon)."]}}